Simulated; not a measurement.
{"film": "NiSi", "face": "NiSi(111)", "precursor": "Ni(acac)2", "co_reactants": ["SiH3CH3"], "abbreviations": {"Hacac": "acetylacetone (enol), C5H8O2", "acac": "acetylacetonate, C5H7O2"}, "about": "A calculated cycle of thermal atomic layer deposition (ALD), in growth on one face of the film itself, so it says nothing of nucleation on another material. Its values are calculated, and use a measurement only where they say so. The precursor and the process may never have been tried, and volatility wasn't calculated. * marks an adsorbed species, (g) a gas and (s) a solid. Formulas show which atoms are joined, and no multiple bonds.", "caveat": "In rev-vdW-DF2's tests of this slab with Cl, CO and an adatom, a finer k-mesh than the energies' moved an energy of adsorption by up to 0.01 eV (0.8%), a wider cell (where the site was the same) by 0.009 eV (0.7%), and more held layers by 0.03 eV (2.3%), where the percentages are of those energies' mean size.", "series": ["Thermal ALD on NiSi(111) with SiH3CH3, in which the metal's precursor changes", "Thermal ALD on NiSi(111) from Ni(acac)2, in which the co-reactant changes", "Thermal ALD from Ni(acac)2 and SiH3CH3, in which the film or its face changes"], "conditions": "Ni(acac)2 at 10 Pa for 2 s, then SiH3CH3 at 100 Pa for 10 s, each followed by 5 s in vacuum.", "method": {"slab": "The slab was cut from the crystal at rev-vdW-DF2's lattice (a = 5.156, b = 3.364, c = 5.600 Å), and is 8.2 Å thick, with its lowest 57% of atoms held and Ni and Si outermost. In rev-vdW-DF2 it had the lowest surface energy, by only 1 to 3%, of 39 endings of 9 low-index faces that aren't polar, each in its smallest cell, at chemical potentials midway between those of the film's equilibria with its two neighbouring solids.", "dft": "Plane-wave PAW DFT in our DFT code. Each adsorbed fragment and each step was calculated alone on a slab about 11 to 14 Å wide. Learned potentials proposed poses and paths, and rev-vdW-DF2 gave the structures and the adsorbates' harmonic vibrations. r²SCAN+rVV10, optB88-vdW and RPBE are single points on those. optB88-vdW is close kin to rev-vdW-DF2, so their agreement shows little. RPBE has no dispersion, and can leave a molecule unbound on those structures, which acts as a false barrier to its landing, so its kinetics means little for bulky precursors.", "network": "The steps were listed by rule: the loss of each ligand, the scissions of small fragments, chosen transfers of H and of ligands, and the ways to volatile products. A step outside that list may be faster. A metal complex or silane that any of our cycles doses is taken only in the pose in which it lands, even where a step makes it on the face. Some have a form that is lower by 0.2 to about 2 eV, so such a step can be far too slow. A larger ligand breaks down only by the one or two routes that a rough search with the learned potential PET-MAD found easiest, and takes H in one order. That choice matters: for one Ru precursor, adding other cycles' carbon fragments cut the growth 7 to 600 times, and the precursor's own deposition thousands of times.", "rates": "Harmonic transition-state theory, on the adsorbates' own modes less a saddle's lowest, with those under 50 cm⁻¹ raised to that, and ideal gases with their full entropy. There's no tunnelling, and equivalent paths count once. Diffusion and a molecule's landing in its adsorbed state are assumed to have no barrier. An atom joins or leaves a solid, with no barrier, as a bare adatom. On a flat face a lone one usually lies well above the solid, so the last ligand may leave more easily at a real step or island. A metal atom can also do so with one of the face's O, as at a kink, and in a further run with one halogen. Either can give etching, which may or may not be real. Where DFT's layers of a compound film's own elements, or of Al or Zn, gather into islands, atoms also pass straight between those and the solids, which can speed etching as well as growth, though a step's values are a lone adatom's. Other atoms first have to leave theirs.", "simulation": "Our own mean-field rate equations, with 15 sites a nm² and nothing fitted to measurements, ran from the clean face for up to 100 cycles. Residues can go on building up for thousands, so even a growth that isn't marked as still changing may later fall, or stop. By-products never return, one with a metal, Si or B but no C or H leaves no faster than its vapour pressure in that functional allows (where it isn't also a reactant, and the calculated solids and 100 Pa of O2 can make it up; RPBE's is often many powers of ten above the others', and can give false etching), and the face keeps its structure. In a cycle, residues stay on top and block the face, and a solid that their chemical potentials favour is only noted. The precursor was also run by itself, on the steps that all its cycles on this face share, and once more with its metal's carbides, nitrides, oxides and phosphides free to grow and one atomic layer of the film within reach. Any carbon of its own can also become graphite, with no barrier, in a third such run, and in no other. In those three its own O, and its N except on a nitride, are crowded as its other fragments are. No other solid has a surface of its own, so the model can miss the growth of an oxide that ends a real window. The cycles ended sooner only where they repeated exactly, or were very slow to integrate. Any others are marked as still changing if their deposit varied by over 5% plus 0.005 atoms a nm² in the last 30, unless they swing. A swing's mean can depend on the time steps. The metal and each calculated compound of the film's two elements can grow, with no barrier to nucleation or to mixing, though a bare metal atom reaches a compound only through its pure solid, and one atomic layer of the earlier film can react in each cycle, or in the whole of a reactant's run by itself. Many windows rest on that depth. Si or B that nothing takes up stays adsorbed, so its dose limits itself by assumption. Bare foreign adatoms that are under 1e-20 a site name no solid, unless the face also holds islands of them, or bare carbon chains.", "crowding": "A fragment's binding weakens as in DFT's layers of it, or of one with the same two or more atoms other than H, and steeply beyond the densest, which a small cell can make too sharp for a large ligand. Any other, and NH3, is raised by the layer's spreading pressure times its van der Waals footprint, and if it's volatile by at most its binding. Any attraction in DFT's layers is left out, unless single atoms gather into islands. A gas with a calculated vapour pressure counts as volatile above 1e-4 Pa, a sharp switch that can itself start or stop the growth. Only this cycle's own layers lend their curves, so another cycle on this face may crowd the same fragment differently. A molecule that may lie on top of the layer takes almost no room, so one that evaporates slowly can pile up past a layer. A metal complex's saddle is raised as its reactants are, and any other by the mean of its two sides. There are no hydrogen bonds between unlike species, so NH3 and H2O are hindered too much. In 5678 of our rev-vdW-DF2 calculations of a fragment or a saddle in a layer of another, made after this rule was chosen, the mean rise was 0.52 eV, and 0.80 eV by this rule, whose mean error was 0.50 eV (77% of the rises' mean size). 40% of those layers were of O, CO, Cl or F, and 75% on pure metals. A full layer can jam, since a step's products need their whole size in it, which can give a false lack of growth. Growth can be very sensitive to those sizes: making one residue 7% smaller cut one cycle's a hundredfold, and giving fragments that differ only in H their own sizes, in place of one, moved some onsets by over 200 K, in several functionals alike. The model also assumes that H crowds only H, that bare metal atoms crowd only each other, that a co-reactant's own O, N, halogen, Si, B, Al or Zn species crowd only each other (but for O beside a halide or oxide precursor), and that all the rest crowd each other. In DFT's layers those groups do crowd each other. The assumption stands in for a real layer's defects and for reactions on top of it, so the groups' amounts can add up to more than a real face holds. One further run has a single group. Where a layer was calculated in two cells, and its lone fragment binds more strongly in the wider one than in the narrower, that gain is left out, as is any smaller repulsion."}, "checks_against_measurements": ["This model missed our pass mark against published processes (70% of each outcome right, and temperatures within 50 K, better than guessing their median and 75% in order). So did an earlier version, whose cases guided its changes. It ran at its own doses, on flat faces, and is fitted to no case, but wasn't built blind to any. Growth counted, self-limited or not, at any temperature that the paper tried, unless one foreign solid stayed favoured. The figures are rev-vdW-DF2's. Its new cases are too few for a pass. Of 6 processes that grew the metal, it grew it in 3, but all of those are just old cases with one more dose. In 6 that grew an oxide or a nitride, it grew no metal, but nothing else either. For 7 precursors, its temperatures of decomposition were a mean 219 K from the published ones (42% of the absolute temperature; +162 K with its sign), or 120 K (23%; +40 K) if their carbon can become graphite, against 85 K for guessing their median. Many of the published ones are only upper bounds, and one is disputed. On the old cases, which are no test of the changes, it grew the metal in 19 of the 24 that did (RPBE in 4, and rev-vdW-DF2 in 2 if every adsorbate crowds every other), and wrongly in 3 of the 11 that didn't. It was off by 78 K (16%; +58 K) in 18 lowest reported temperatures of growth, against 47 K for guessing, and by 267 K (50%; +255 K) in 8 of decomposition, or 126 K (24%; +37 K) with graphite, against 86 K. Temperatures outside 50 to 650 °C count as those ends, and without graphite 9 of the 15 precursors didn't decompose below 650 °C. Most of the processes that grew the metal burn the ligands of Ru, Rh or Ir, and none confirms the model's growth from a chloride, or of a silicide or an aluminide.", "Against the tabulated enthalpies of 26 whole reactions of 12 precursors (halides, carbonyls and RuO₄), for each molecule of precursor, the mean absolute error was 1.57 eV (47% of the mean size) in rev-vdW-DF2, 1.59 (47%) in r²SCAN+rVV10, 1.94 (57%) in optB88-vdW and 1.76 (52%) in RPBE. Every one was too far uphill in every method, so the methods' spread doesn't show this error. VASP repeated three of them in all but RPBE, and was a further 0.05 to 0.36 eV uphill (2% to 13% of the error). In rev-vdW-DF2, 93 differences between them of over 0.3 eV (5.1 on average) were 15% off, and 95% had the right sign. So rev-vdW-DF2 missed our pass mark (0.5 eV and 15%). For 3 that burn two precursors' ligands, the mean absolute error was 5.53 eV (8.9% of the mean size) in rev-vdW-DF2, 4.46 (7.1%) in r²SCAN+rVV10, 5.67 (9.1%) in optB88-vdW and 4.88 (7.8%) in RPBE. So rev-vdW-DF2 missed our pass mark (the same).", "Against 15 barriers of small molecules on Ru, Rh, Ir and NiAl, derived from measurements (three are those of functionals that match molecular beams, one of them RPBE), the mean absolute error was 0.41 eV (46% of the mean size) in rev-vdW-DF2, 0.50 (55%) in r²SCAN+rVV10, 0.35 (39%) in optB88-vdW and 0.16 (18%) in RPBE. On average rev-vdW-DF2 put the 7 from the gas 0.56 eV (77%) too low, the 5 splittings on the surface 0.29 eV (31%) too low and the 3 recombinations 0.28 eV (22%) too high. In rev-vdW-DF2, 29 differences between them of over 0.2 eV (0.87 on average) were 58% off, and 86% had the right sign. So rev-vdW-DF2 missed our pass mark (0.2 eV and 25%, with differences under 50% off and 85% right in sign). RPBE met it. Trends between faces are barely tested. No measured case had a halogen, a precursor or a large ligand, or was on Mo or a silicide.", "Against 9 binding energies of H, O and small molecules on Ru, Rh and Ir, derived from measurements, the mean absolute error was 0.33 eV (29% of the mean size) in rev-vdW-DF2, 0.49 (43%) in r²SCAN+rVV10, 0.33 (29%) in optB88-vdW and 0.29 (25%) in RPBE. In rev-vdW-DF2, all of them were too strong. RPBE's error is mostly that of NH₃ and two alkanes, which it binds too weakly or not at all. In rev-vdW-DF2, 7 differences between them of over 0.2 eV (0.61 on average) were 25% off, and 100% had the right sign. So rev-vdW-DF2 missed our pass mark (0.2 eV and 25%, with differences under 50% off and 85% right in sign). Trends between faces are barely tested. No measured case had a halogen, a precursor or a large ligand, or was on Mo or a compound."], "this_network": {"fragments": 78, "steps": {"with a saddle": 109, "with no saddle on their lowest proposed path": 1, "with an estimated top": 1}, "layers": 15}, "how_steps_are_given": "Each functional's list is the reaction energy and the barrier (electronic, in eV), and log10 of the rate constant per second at 200, 300 and 400 °C. All are for the bare face, and count from reactants that lie apart, so crowding changes them. A rate is the constant times each reactant's coverage, and a landing's is for one site at its dose's pressure. The bonds and the prefactor are rev-vdW-DF2's, and the prefactor goes with the electronic barrier at 300 °C. The lists of fastest steps rank only scissions, chosen transfers and desorption, and not additions or most other reverse steps, which may be faster.", "cycle": {"simulation": "rev-vdW-DF2's at 400 °C", "outcome": "no growth of NiSi, with solid C favoured", "route": "A closed route for one unit of film, which doesn't run at any useful rate. It's pieced together from the commonest steps in any of that simulation's cycles, with a preference for taking up a co-reactant and for ordinary by-products.", "net": {"reaction": "Ni(acac)2(g) + SiH3CH3(g) → NiSi(s) + 1/2 CH2CCHCCH(g) + 3/2 CH3CCH(g) + 4 CO(g) + 6 H2(g)", "electronic energy, and free energy at 200, 300 and 400 °C with each gas at 1 bar, in eV": {"rev-vdW-DF2": [10.34, 2.08, 0.65, -0.78], "r²SCAN+rVV10": [11.59, 3.33, 1.91, 0.48], "optB88-vdW": [10.24, 1.98, 0.55, -0.88], "RPBE": [9.04, 0.78, -0.65, -2.08]}, "agreement": "The functionals disagree on the sign at 300 °C, where they differ by up to 2.56 eV, or 272% of its mean size.", "by_other_methods": {"about": "Enthalpy at 298 K, partly from measurement. The gases and the solid's free atoms are in each method, in Gaussians, with rev-vdW-DF2's vibrations. The atoms condense by their elements' measured enthalpies of sublimation (CRC Handbook, 2000), and a compound forms from its elements in rev-vdW-DF2. It has no spin–orbit coupling, whose lowering of a heavy atom would put deposition further downhill. No rate or simulation uses it. Against the tabulated enthalpies of 12 reductions of gaseous halides and oxides by H₂, the mean absolute error was 0.46 eV (20% of the mean size) in ωB97M-V, 0.55 (23%) in ωB97M(2) and 0.35 (15%) in CCSD(T). So ωB97M-V missed our pass mark (0.5 eV and 15%). On the 26 reactions by which the slabs' methods were checked, the mean absolute error was 0.72 eV (21% of the mean size) in ωB97M-V, 0.85 (25%) in ωB97M(2) and 0.32 (9.4%) in CCSD(T). On the 3 that burn ligands, the mean absolute error was 1.68 eV (2.7% of the mean size) in ωB97M-V, 1.68 (2.7%) in ωB97M(2) and 0.32 (2.1%) in CCSD(T) (on the 1 that gave a value). No scored case had Rh or Ir. The double hybrid ωB97M(2) can break down on Ni and Co complexes: it gives 4.0 eV for Ni(CO)4 → Ni + 4 CO, over twice CCSD(T)'s 1.9. No scored case had Co.", "enthalpy_at_25_°C_eV": {"CCSD(T)": 7.56, "ωB97M-V": 7.84, "ωB97M(2)": 8.27}}}, "doses": [{"dose": "Ni(acac)2", "sum": "Ni(acac)2(g) + Si* → NiSi(s) + 1/2 CH2CCHCCH(g) + 3/2 CH3CCH(g) + 3 H2(g) + 3/2 C2* + 4 O*", "steps": [{"step": "Ni(acac)2(g) → Ni(acac)2*", "rev-vdW-DF2": [-2.47, 0.0, 3.7, 3.7, 3.6], "r²SCAN+rVV10": [-2.86, 0.0, 3.7, 3.7, 3.6], "optB88-vdW": [-2.65, 0.0, 3.7, 3.7, 3.6], "RPBE": [-0.01, 0.0, -3.5, -3.4, -3.3]}, {"step": "Ni(acac)2* → Ni(acac)* + acac*", "note": "Its top is the highest of several saddles.", "rev-vdW-DF2": [-2.69, 0.05, 11.9, 12.0, 12.0], "r²SCAN+rVV10": [-2.8, 0.0, 13.0, 13.1, 13.1], "optB88-vdW": [-2.44, 0.07, 11.7, 11.8, 11.9], "RPBE": [-2.45, 0.22, 10.1, 10.5, 10.8], "bonds_at_the_saddle": "Ni–O 1.95 Å", "log10_prefactor": 12.4}, {"step": "Ni(acac)* → Ni* + acac*", "note": "Its lowest proposed path had no saddle. Any further barrier is the height of a pose on that path over the lowest one.", "rev-vdW-DF2": [-0.37, 0.15, 11.6, 11.9, 12.2], "r²SCAN+rVV10": [-0.41, 0.16, 11.5, 11.9, 12.2], "optB88-vdW": [-0.39, 0.12, 11.9, 12.2, 12.5], "RPBE": [-0.25, 0.08, 12.4, 12.6, 12.8], "log10_prefactor": 13.3}, {"step": "acac* → CH3C(O)CHC(CH2)O* + H*", "times": "1/2", "rev-vdW-DF2": [-0.23, 0.78, 5.7, 6.9, 7.7], "r²SCAN+rVV10": [-0.35, 0.81, 5.3, 6.6, 7.4], "optB88-vdW": [-0.24, 0.78, 5.7, 6.9, 7.7], "RPBE": [-0.14, 0.84, 5.0, 6.3, 7.2], "bonds_at_the_saddle": "C–H 1.50 Å", "log10_prefactor": 13.7}, {"step": "CH3C(O)CHC(CH2)O* → CH3CCHC(CH2)O* + O*", "times": "1/2", "rev-vdW-DF2": [-0.69, 0.74, 5.6, 7.0, 7.9], "r²SCAN+rVV10": [-0.77, 0.78, 5.2, 6.6, 7.6], "optB88-vdW": [-0.7, 0.73, 5.7, 7.0, 8.0], "RPBE": [-0.58, 0.93, 3.7, 5.4, 6.6], "bonds_at_the_saddle": "C–O 1.95 Å", "log10_prefactor": 13.5}, {"step": "acac* → CH3C(CH)O* + CH3CO*", "times": "3/2", "rev-vdW-DF2": [-0.45, 0.75, 5.6, 6.9, 7.9], "r²SCAN+rVV10": [-0.6, 0.79, 5.2, 6.6, 7.6], "optB88-vdW": [-0.43, 0.69, 6.3, 7.5, 8.4], "RPBE": [-0.65, 0.6, 7.2, 8.3, 9.0], "bonds_at_the_saddle": "C–C 2.30 Å", "log10_prefactor": 13.6}, {"step": "CH3CCHC(CH2)O* → CH3CCHCCH2* + O*", "times": "1/2", "rev-vdW-DF2": [1.13, 2.2, 4.2, 5.7], "r²SCAN+rVV10": [-1.45, 1.21, 1.4, 3.5, 5.1], "optB88-vdW": [-1.34, 1.05, 3.1, 5.0, 6.3], "RPBE": [-1.36, 0.94, 4.2, 5.9, 7.1], "bonds_at_the_saddle": "C–O 2.30 Å", "log10_prefactor": 14.2}, {"step": "CH3CCHCCH2* → CH2CCHCCH2* + H*", "times": "1/2", "rev-vdW-DF2": [-0.06, 1.06, 2.8, 4.5, 5.7], "r²SCAN+rVV10": [-0.21, 1.08, 2.5, 4.3, 5.6], "optB88-vdW": [-0.03, 1.07, 2.7, 4.4, 5.7], "RPBE": [0.04, 1.22, 1.2, 3.2, 4.6], "bonds_at_the_saddle": "C–H 1.62 Å", "log10_prefactor": 13.9}, {"step": "CH2CCHCCH2* → CH2CCHCCH* + H*", "times": "1/2", "rev-vdW-DF2": [-0.17, 1.27, 0.5, 2.7, 4.2], "r²SCAN+rVV10": [-0.23, 1.29, 0.3, 2.5, 4.0], "optB88-vdW": [-0.24, 1.28, 0.3, 2.5, 4.1], "RPBE": [-0.19, 1.38, -0.7, 1.7, 3.4], "bonds_at_the_saddle": "C–H 1.66 Å", "log10_prefactor": 13.8}, {"step": "CH2CCHCCH* → CH2CCHCCH(g)", "times": "1/2", "rev-vdW-DF2": [4.38, 4.38, -25.7, -17.7, -12.1], "r²SCAN+rVV10": [4.87, 4.87, -30.9, -22.0, -15.7], "optB88-vdW": [4.26, 4.26, -24.4, -16.6, -11.2], "RPBE": [3.11, 3.11, -12.1, -6.5, -2.6], "log10_prefactor": 20.8}, {"step": "CH3C(CH)O* → CH3CCH* + O*", "times": "3/2", "rev-vdW-DF2": [-0.78, 1.05, 1.4, 3.2, 4.6], "r²SCAN+rVV10": [-0.9, 1.19, -0.2, 2.0, 3.5], "optB88-vdW": [-0.8, 1.04, 1.4, 3.3, 4.6], "RPBE": [-0.68, 1.28, -1.1, 1.2, 2.8], "bonds_at_the_saddle": "C–O 1.81 Å", "log10_prefactor": 12.5}, {"step": "CH3CCH* → CH3CCH(g)", "times": "3/2", "rev-vdW-DF2": [2.72, 2.72, -10.2, -5.4, -2.0], "r²SCAN+rVV10": [3.06, 3.06, -13.9, -8.4, -4.5], "optB88-vdW": [2.64, 2.64, -9.4, -4.7, -1.4], "RPBE": [1.97, 1.97, -2.3, 1.2, 3.6], "log10_prefactor": 18.5}, {"step": "CH3CO* → CH3C* + O*", "times": "3/2", "rev-vdW-DF2": [-0.76, 0.59, 7.1, 8.1, 8.9], "r²SCAN+rVV10": [-0.85, 0.6, 6.9, 8.0, 8.7], "optB88-vdW": [-0.78, 0.57, 7.3, 8.3, 9.0], "RPBE": [-0.65, 0.79, 5.0, 6.4, 7.4], "bonds_at_the_saddle": "C–O 1.98 Å", "log10_prefactor": 13.3}, {"step": "CH3C* → CH2C* + H*", "times": "3/2", "rev-vdW-DF2": [-0.26, 0.89, 4.4, 5.8, 6.8], "r²SCAN+rVV10": [-0.45, 0.83, 5.0, 6.3, 7.2], "optB88-vdW": [-0.26, 0.9, 4.2, 5.6, 6.7], "RPBE": [-0.15, 1.04, 2.7, 4.4, 5.6], "bonds_at_the_saddle": "C–H 1.59 Å", "log10_prefactor": 13.6}, {"step": "CH2C* → CHC* + H*", "times": "3/2", "rev-vdW-DF2": [0.51, 1.58, -1.6, 1.1, 3.0], "r²SCAN+rVV10": [0.53, 1.68, -2.6, 0.2, 2.2], "optB88-vdW": [0.51, 1.59, -1.7, 1.0, 2.9], "RPBE": [0.53, 1.65, -2.3, 0.5, 2.4], "bonds_at_the_saddle": "C–H 1.90 Å", "log10_prefactor": 15.0}, {"step": "CHC* → C2* + H*", "times": "3/2", "rev-vdW-DF2": [-0.03, 0.98, 4.4, 6.0, 7.2], "r²SCAN+rVV10": [-0.16, 0.91, 5.1, 6.6, 7.7], "optB88-vdW": [-0.06, 1.01, 4.1, 5.7, 6.9], "RPBE": [0.04, 1.13, 2.8, 4.7, 6.0], "bonds_at_the_saddle": "C–H 1.85 Å", "log10_prefactor": 14.6}, {"step": "2 H* → H2*", "times": "3", "rev-vdW-DF2": [1.15, 1.33, -0.4, 2.0, 3.7], "r²SCAN+rVV10": [1.43, 1.52, -2.3, 0.4, 2.3], "optB88-vdW": [1.15, 1.39, -1.0, 1.5, 3.2], "RPBE": [1.08, 1.35, -0.6, 1.8, 3.5], "bonds_at_the_saddle": "H–H 0.88 Å", "log10_prefactor": 13.7}, {"step": "H2* → H2(g)", "times": "3", "rev-vdW-DF2": [0.07, 0.07, 10.9, 10.9, 10.8], "r²SCAN+rVV10": [0.06, 0.06, 11.0, 11.0, 10.9], "optB88-vdW": [0.08, 0.08, 10.7, 10.7, 10.7], "RPBE": [-0.02, 0.0, 11.8, 11.6, 11.4], "log10_prefactor": 11.5}, {"step": "Ni* → Ni(s)", "reaction_energy_eV": {"rev-vdW-DF2": 0.51, "r²SCAN+rVV10": 0.51, "optB88-vdW": 0.49, "RPBE": 0.59}}, {"step": "Ni(s) + Si* → NiSi(s)", "reaction_energy_eV": {"rev-vdW-DF2": -0.52, "r²SCAN+rVV10": -0.36, "optB88-vdW": -0.51, "RPBE": -0.45}}]}, {"dose": "SiH3CH3", "sum": "SiH3CH3(g) + 3/2 C2* + 4 O* → 4 CO(g) + 3 H2(g) + Si*", "steps": [{"step": "SiH3CH3(g) → SiH3CH3*", "rev-vdW-DF2": [-0.38, 0.0, 5.1, 5.0, 5.0], "r²SCAN+rVV10": [-0.42, 0.0, 5.1, 5.0, 5.0], "optB88-vdW": [-0.42, 0.0, 5.1, 5.0, 5.0], "RPBE": [0.15, 0.15, 1.3, 1.8, 2.2]}, {"step": "SiH3CH3* → SiH2CH3* + H*", "rev-vdW-DF2": [-1.2, 0.18, 9.9, 10.2, 10.4], "r²SCAN+rVV10": [-1.39, 0.12, 10.5, 10.7, 10.9], "optB88-vdW": [-1.19, 0.28, 8.8, 9.3, 9.6], "RPBE": [-1.16, 0.33, 8.3, 8.9, 9.3], "bonds_at_the_saddle": "Si–H 1.78 Å", "log10_prefactor": 11.8}, {"step": "SiH2CH3* → SiHCH3* + H*", "rev-vdW-DF2": [-0.46, 0.4, 8.7, 9.4, 9.9], "r²SCAN+rVV10": [-0.58, 0.31, 9.7, 10.2, 10.6], "optB88-vdW": [-0.41, 0.54, 7.3, 8.2, 8.9], "RPBE": [-0.43, 0.47, 8.0, 8.8, 9.4], "bonds_at_the_saddle": "Si–H 2.17 Å", "log10_prefactor": 12.9}, {"step": "SiHCH3* → SiCH3* + H*", "rev-vdW-DF2": [-0.91, 0.32, 9.9, 10.4, 10.8], "r²SCAN+rVV10": [-1.14, 0.23, 10.7, 11.1, 11.4], "optB88-vdW": [-0.8, 0.47, 8.2, 9.1, 9.6], "RPBE": [-0.86, 0.33, 9.7, 10.3, 10.7], "bonds_at_the_saddle": "Si–H 1.85 Å", "log10_prefactor": 13.2}, {"step": "SiCH3* → CH3* + Si*", "rev-vdW-DF2": [-0.27, 1.18, 0.0, 2.1, 3.6], "r²SCAN+rVV10": [-0.33, 1.14, 0.4, 2.5, 3.9], "optB88-vdW": [-0.27, 1.29, -1.2, 1.2, 2.8], "RPBE": [-0.22, 1.28, -1.1, 1.2, 2.9], "bonds_at_the_saddle": "C–Si 2.24 Å", "log10_prefactor": 12.5}, {"step": "C2* → 2 C*", "times": "3/2", "rev-vdW-DF2": [0.35, 1.96, -7.2, -3.6, -1.1], "r²SCAN+rVV10": [0.06, 2.13, -9.0, -5.1, -2.3], "optB88-vdW": [0.35, 1.92, -6.8, -3.3, -0.8], "RPBE": [0.31, 1.99, -7.5, -3.8, -1.3], "bonds_at_the_saddle": "C–C 2.45 Å", "log10_prefactor": 13.6}, {"step": "CH3* → CH2* + H*", "rev-vdW-DF2": [0.17, 1.48, -2.2, 0.3, 2.1], "r²SCAN+rVV10": [0.06, 1.51, -2.5, 0.0, 1.9], "optB88-vdW": [0.18, 1.56, -3.1, -0.4, 1.5], "RPBE": [0.32, 1.59, -3.3, -0.6, 1.3], "bonds_at_the_saddle": "C–H 1.87 Å", "log10_prefactor": 13.3}, {"step": "CH2* → CH* + H*", "rev-vdW-DF2": [0.02, 1.29, 1.1, 3.2, 4.7], "r²SCAN+rVV10": [-0.02, 1.37, 0.2, 2.5, 4.1], "optB88-vdW": [0.04, 1.3, 0.9, 3.1, 4.7], "RPBE": [0.05, 0.8, 3.0, 4.6], "bonds_at_the_saddle": "C–H 1.76 Å", "log10_prefactor": 14.6}, {"step": "CH* + O* → HCO*", "rev-vdW-DF2": [0.97, 1.52, -3.4, -0.5, 1.5], "r²SCAN+rVV10": [1.09, 1.66, -4.8, -1.7, 0.5], "optB88-vdW": [0.99, 1.53, -3.4, -0.6, 1.4], "RPBE": [0.87, 1.62, -4.4, -1.3, 0.8], "bonds_at_the_saddle": "C–O 1.92 Å", "log10_prefactor": 12.9}, {"step": "HCO* → CO* + H*", "rev-vdW-DF2": [0.51, 1.47, 0.2, 2.7, 4.5], "r²SCAN+rVV10": [0.63, 1.65, -1.7, 1.2, 3.2], "optB88-vdW": [0.48, 1.51, -0.2, 2.4, 4.2], "RPBE": [0.24, 1.28, 2.2, 4.4, 5.9], "bonds_at_the_saddle": "C–H 1.49 Å", "log10_prefactor": 15.7}, {"step": "C* + O* → CO*", "times": "3", "rev-vdW-DF2": [1.06, 2.01, -8.1, -4.3, -1.7], "r²SCAN+rVV10": [1.48, 2.35, -11.7, -7.3, -4.3], "optB88-vdW": [1.08, 2.03, -8.2, -4.5, -1.8], "RPBE": [0.68, 2.07, -8.6, -4.8, -2.1], "bonds_at_the_saddle": "C–O 2.00 Å", "log10_prefactor": 13.4}, {"step": "CO* → CO(g)", "times": "4", "rev-vdW-DF2": [1.01, 1.01, 5.8, 7.6, 8.7], "r²SCAN+rVV10": [1.08, 1.08, 5.2, 7.0, 8.3], "optB88-vdW": [0.98, 0.98, 6.2, 7.8, 9.0], "RPBE": [0.68, 0.68, 9.4, 10.5, 11.2], "log10_prefactor": 16.5}, {"step": "2 H* → H2*", "times": "3", "values": "as above"}, {"step": "H2* → H2(g)", "times": "3", "values": "as above"}]}]}, "competing_reactions": {"fastest_steps_of_each_reactant_and_ligand": {"Ni(acac)2*": [{"step": "Ni(acac)2* → Ni(acac)* + acac*", "values": "as above"}, {"step": "Ni(acac)2* → Ni(CH3C(O)CHC(CH2)O)(acac)* + H*", "note": "Its top is the highest of several saddles.", "rev-vdW-DF2": [-1.86, 0.47, 9.0, 9.6, 10.0], "r²SCAN+rVV10": [-2.04, 0.49, 8.8, 9.4, 9.8], "optB88-vdW": [-1.75, 0.64, 7.1, 8.0, 8.6], "RPBE": [-1.66, 0.74, 6.0, 7.1, 7.9], "bonds_at_the_saddle": "C–H 1.60 Å", "log10_prefactor": 13.6}, {"step": "Ni(acac)2* + H* → Ni(acac)* + Hacac*", "note": "Its top isn't a converged saddle, but is held where a learned potential's was.", "rev-vdW-DF2": [-1.57, 0.71, 4.4, 5.8, 6.7], "r²SCAN+rVV10": [-1.61, 1.01, 1.2, 3.1, 4.4], "optB88-vdW": [-1.23, 0.87, 2.7, 4.3, 5.5], "RPBE": [-1.19, 0.7, 4.5, 5.8, 6.8], "log10_prefactor": 12.0}, {"step": "Ni(acac)2* → Ni(acac)2(g)", "rev-vdW-DF2": [2.47, 2.47, -6.0, -1.5, 1.7], "r²SCAN+rVV10": [2.86, 2.86, -10.2, -4.9, -1.3], "optB88-vdW": [2.65, 2.65, -8.0, -3.1, 0.3], "RPBE": [0.01, 0.01, 13.0, 13.1, 13.1], "log10_prefactor": 20.2}], "SiH3CH3*": [{"step": "SiH3CH3* → SiH3CH3(g)", "rev-vdW-DF2": [0.38, 0.38, 11.1, 11.7, 12.0], "r²SCAN+rVV10": [0.42, 0.42, 10.7, 11.3, 11.7], "optB88-vdW": [0.42, 0.42, 10.7, 11.3, 11.8], "RPBE": [-0.15, 0.0, 13.0, 13.1, 13.1], "log10_prefactor": 15.0}, {"step": "SiH3CH3* → SiH2CH3* + H*", "values": "as above"}, {"step": "SiH3CH3* → SiH3* + CH3*", "rev-vdW-DF2": [-1.2, -2.2, 0.2, 1.9], "r²SCAN+rVV10": [-1.39, 1.28, -1.9, 0.5, 2.1], "optB88-vdW": [-1.2, 1.41, -3.3, -0.7, 1.1], "RPBE": [-1.14, 1.51, -4.4, -1.6, 0.3], "bonds_at_the_saddle": "C–Si 2.21 Å", "log10_prefactor": 11.7}], "acac*": [{"step": "acac* → CH3C(CH)O* + CH3CO*", "values": "as above"}, {"step": "acac* → CH3C(O)CHC(CH2)O* + H*", "values": "as above"}]}, "the_precursor_alone": {"about": "One dose and purge of the precursor on the clean face at 400 °C, in rev-vdW-DF2's simulation.", "gases_given_off_less_taken_up_per_nm2": {"H2(g)": 3.7, "Ni(acac)2(g)": -1.1, "CH3CCH(g)": 0.14, "CO(g)": 0.064, "C2H2(g)": 0.034, "CH2CCHCCH(g)": 0.0064}, "left_on_each_nm2": {"O*": 4.2, "Si*": 2.6, "Ni*": 1.3, "CHCCH*": 1.1, "CH2CCHCCH*": 0.74, "CH2CCC*": 0.7}, "one_of_its_routes": "Ni(acac)2(g) → Ni* + 2 CH2CCHCCH* + 3 H2(g) + 4 O*", "steps": [{"step": "Ni(acac)2(g) → Ni(acac)2*", "values": "as above"}, {"step": "Ni(acac)2* → Ni(acac)* + acac*", "values": "as above"}, {"step": "Ni(acac)* → Ni* + acac*", "values": "as above"}, {"step": "acac* → CH3C(O)CHC(CH2)O* + H*", "times": "2", "values": "as above"}, {"step": "CH3C(O)CHC(CH2)O* → CH3CCHC(CH2)O* + O*", "times": "2", "values": "as above"}, {"step": "CH3CCHC(CH2)O* → CH3CCHCCH2* + O*", "times": "2", "values": "as above"}, {"step": "CH3CCHCCH2* → CH2CCHCCH2* + H*", "times": "2", "values": "as above"}, {"step": "CH2CCHCCH2* → CH2CCHCCH* + H*", "times": "2", "values": "as above"}, {"step": "2 H* → H2*", "times": "3", "values": "as above"}, {"step": "H2* → H2(g)", "times": "3", "values": "as above"}]}, "by_thermodynamics": {"about": "Each reactant's most favourable overall reaction by itself or with the film, whatever its rate, among the calculated solids and this network's gases, by rev-vdW-DF2's free energy at 300 °C.", "Ni(acac)2": {"reaction": "25 NiSi(s) + Ni(acac)2(g) → 13 Ni2Si(s) + 2 SiO2(s) + 10 SiC(s) + 7 H2(g)", "electronic energy, and free energy at 200, 300 and 400 °C with each gas at 1 bar, in eV": {"rev-vdW-DF2": [-10.33, -14.33, -14.87, -15.39], "r²SCAN+rVV10": [-12.26, -16.26, -16.8, -17.32], "optB88-vdW": [-11.49, -15.49, -16.03, -16.55], "RPBE": [-6.59, -10.59, -11.13, -11.65]}, "agreement": "The functionals agree on the sign at 300 °C, where they differ by up to 5.67 eV, or 39% of its mean size."}, "SiH3CH3": {"reaction": "SiH3CH3(g) → SiC(s) + 3 H2(g)", "electronic energy, and free energy at 200, 300 and 400 °C with each gas at 1 bar, in eV": {"rev-vdW-DF2": [-0.01, -1.2, -1.38, -1.57], "r²SCAN+rVV10": [0.08, -1.11, -1.29, -1.48], "optB88-vdW": [0.03, -1.17, -1.35, -1.53], "RPBE": [0.6, -0.59, -0.77, -0.96]}, "agreement": "The functionals agree on the sign at 300 °C, where they differ by up to 0.61 eV, or 51% of its mean size."}}, "decomposition_in_the_gas": {"method": "Single points in Gaussian bases in our DFT code, on PBE0-D3(BJ) structures, for the single steps that a search with the learned potential OrbMol-v2 found likeliest. Saddles have transition-state theory's rates, and bonds that break without one a ceiling, from rejoining at every collision. The rates are for 10 Pa of the vapour in 100 Pa of N2, and are forward ones alone, so less is lost where the products rejoin. Surfaces, chains and routes of several steps aren't counted, and can be far faster. Against 5 measured rates of silanes' and aluminium alkyls' eliminations at high pressure, the rates were off by a mean factor of 18.1 in ωB97M-V, 19.8 in PBE0-D3(BJ) and 86.0 in r²SCAN-D4. As free-energy barriers, in ωB97M-V, 8 differences between them of over 0.2 eV (0.68 on average) were 29% off, and 100% had the right sign. So ωB97M-V missed our pass mark (tenfold, with differences under 50% off and 85% right in sign). No transition metal's rate was checked, nor the slowing at low pressure. These rates aren't in the simulation.", "Ni(acac)2": {"fastest_at_400_°C": "Ni(acac)2 → Ni(acac)(CH3) + CH3C(O)CHCO", "doubts": ["Some of these results are doubtful; see the notes after them."], "log10 of a ceiling on the calculated channels' forward rate per second at 200, 300 and 400 °C": {"ωB97M-V": [-10.2, -6.0, -3.0], "PBE0-D3(BJ)": [-9.4, -5.3, -2.4], "r²SCAN-D4": [-10.0, -4.3, -0.3], "ωB97M(2)": [-12.4, -6.2, -1.9], "CCSD(T)": [-10.5, -4.7, -0.6]}, "notes_on_the_results": {"doubts": ["The fastest channel, Ni(acac)2 → Ni(acac)(CH3) + CH3C(O)CHCO, needs a change of spin, so its real rate may be lower by many powers of ten.", "ωB97M-V's barrier of Ni(acac)2 → Ni(acac)(CH3) + CH3C(O)CHCO is 31 kJ/mol above CCSD(T)'s 192 (both electronic), so the main value is unsure."]}}, "SiH3CH3": {"fastest_at_400_°C": "SiH3CH3 → SiHCH3 + H2", "doubts": ["This molecule is one of the check's. At 915 °C and high pressure, ωB97M-V's rate for single molecules is 1.8 times too slow."], "log10 of the calculated channels' forward rate per second at 200, 300 and 400 °C": {"ωB97M-V": [-14.1, -9.2, -5.7], "PBE0-D3(BJ)": [-12.9, -8.2, -4.9], "r²SCAN-D4": [-12.6, -7.9, -4.7], "ωB97M(2)": [-15.1, -10.0, -6.4], "CCSD(T)": [-14.6, -9.5, -6.0]}}}}, "simulated_growth": {"about": "Simulated every 25 °C. Growth is the metal's atoms a nm² in the last cycle, and counts from 0.15. It's unlimited, as in chemical vapour deposition, if it's over 30 or if a dose of the precursor by itself still deposits over a quarter as much after 200 to 1,900 s of it, on the shared steps, which lack any traps or routes that this cycle's add. That deposit may then still be changing, by tenfold or more. What one reactant deposits otherwise is named at about that share, and etching is a net loss of the metal. Such rates assume an endless supply of gas. Self-limited growth needn't be saturated, since the cycle may clear the residues that stop a reactant by itself. A window is where growth is self-limited, the metal's share of the deposit is within 9 at.% of the film's, the precursor doesn't go on depositing with its residues, and no foreign solid is named. One is named only if it's favoured at the end of every dose (in unlimited growth, of the precursor's), among the elements and the incomplete set of compounds, nearly all binary, that were calculated. The face also has to hold over one atom a nm² of each of its foreign elements, even if only in whole ligands, so a solid may be favoured within a window too. Of several, the one that gains most for each of its atoms is named, though another may be more stable. All four functionals put every checked deposition from a halide, a carbonyl or RuO4 too far uphill, by about half of its enthalpy's mean size, so a lack of growth, or etching, may be false even where they agree.", "doubt": "Any metal from the precursor by itself grows at this compound face's rates, though it would soon cover the face, so such growth may be false. The precursor's carbon has no sink in the model's main runs, so any that stays shuts the face, and limits the growth by assumption. A lack of deposition by the precursor alone, or a window's upper end, is therefore no sign that it's stable. In the other limit, if its carbon can also become graphite with no barrier, which may be too easy, the precursor alone still stops up to 650 °C in rev-vdW-DF2. Other residues, or fragments that don't reach bare C, can still shut the face, so that is no sign of stability either. Near or below the simulated amounts of O*, DFT's layers rebuild the face or react, so their saturation is unsure, and a real face may go on reacting.", "rev-vdW-DF2": {"outcomes": {"50 to 125 °C": "no growth of NiSi, with solid SiO2 favoured", "150 to 650 °C": "no growth of NiSi, with solid C favoured"}, "°C": [100, 150, 200, 250, 300, 350, 400], "Ni in a cycle": [0, 0, 0, 0, 0, 0, 0], "Si in a cycle": [0, 0, 0, 0, 0.06, 0.0066, 0], "Ni from the precursor alone, with no sink for its carbon": [0, 0, 0, 0, 0, 0, 0], "Ni from the precursor alone, if its residues can form solids, and its carbon graphite, with no barrier": [0, 0, 0, 0, 0, 0, 0.0056], "still_changing_in_the_last_cycle": "275, 475, 550 and 625 to 650 °C", "C left in broken ligands by its first dose": [24, 17, 12, 12, 10, 10, 10], "at_400_°C_where_the_cycles_give_no_growth": {"left_on_each_nm2": {"Si*": 13, "CHCCH*": 3.4, "CH2CCC*": 1.4, "C2*": 0.086}, "most_limiting_step": "CH2CCH* + H* → CH3CCH*, in the dose and purge of SiH3CH3. Its barrier on the bare face is 1.19 eV. Made ten times faster both ways, it raises the growth a few cycles later from 0.0013 to 0.0024, the most of 31 tried that pile up no residue. Over the last 20 of 200 more cycles the mean growth is 0.0026 with that haste, and 0.0011 without."}}, "r²SCAN+rVV10": {"outcomes": {"50 to 150 °C": "no growth of NiSi, with solid SiO2 favoured", "175 to 375 °C": "no growth of NiSi, with solid C favoured", "400 to 500 °C": "no growth of NiSi, with solid SiC favoured", "525 °C": "no growth of NiSi, with solid C favoured", "550 °C": "no growth of NiSi, with solid SiC favoured", "575 to 625 °C": "no growth of NiSi, with solid C favoured", "650 °C": "no growth of NiSi, with solid SiC favoured"}, "°C": [100, 150, 200, 250, 300, 350, 400], "Ni in a cycle": [0, 0, 0, 0, 0, 0, 0], "Si in a cycle": [0, 0, 0, 0, 0.018, 0, 0], "Ni from the precursor alone, with no sink for its carbon": [0, 0, 0, 0, 0, 0, 0], "Ni from the precursor alone, if its residues can form solids, and its carbon graphite, with no barrier": [0, 0, 0, 0, 0, 0, 0], "still_changing_in_the_last_cycle": "150, 475, 525 and 625 °C", "C left in broken ligands by its first dose": [25, 25, 15, 16, 17, 14, 12], "at_400_°C_where_the_cycles_give_no_growth": {"left_on_each_nm2": {"Si*": 13, "O*": 5.6, "CHCCH*": 1.9, "CH2CCC*": 1.2}, "most_limiting_step": "The face is still slowly filling with C, of which the doses remove less than they bring."}}, "optB88-vdW": {"outcomes": {"50 to 125 °C": "no growth of NiSi, with solid SiO2 favoured", "150 to 525 °C": "no growth of NiSi, with solid C favoured", "550 °C": "self-limited growth, off the film's composition, with solid C favoured", "575 to 625 °C": "no growth of NiSi, with solid C favoured", "650 °C": "unlimited growth, off the film's composition, with solid C favoured; the precursor by itself deposits more if its residues can form Ni3C (which is unstable to its elements at 300 °C, and so stands for an impure film)"}, "°C": [100, 150, 200, 250, 300, 350, 400], "Ni in a cycle": [0, 0, 0, 0, 0.0088, 0, 0], "Si in a cycle": [0, 0, 0, 0, 0.01, 0, 0.0069], "Ni from the precursor alone, with no sink for its carbon": [0, 0, 0.0075, 0, 0.0056, 0, 0], "Ni from the precursor alone, if its residues can form solids, and its carbon graphite, with no barrier": [0, 0, 0.01, 0, 0.0055, 0, 0], "still_changing_in_the_last_cycle": "325 and 425 to 475 °C", "where_the_layer_swings_from_cycle_to_cycle_so_that_the_last_ones'_mean_is_given": "525 to 625 °C", "C left in broken ligands by its first dose": [25, 15, 17, 16, 12, 11, 11], "at_400_°C_where_the_cycles_give_no_growth": {"left_on_each_nm2": {"Si*": 13, "CH2CCC*": 2.5, "O*": 2.3, "CHCCH*": 1.3}, "most_limiting_step": "None was found within a few cycles, but making C2* → 2 C* ten times faster both ways helps later. Over the last 20 of 200 more cycles the mean growth is 0.004 with that haste, and 0.0026 without. No other step was followed so long."}}, "RPBE": {"outcomes": {"50 to 650 °C": "no growth of NiSi"}, "°C": [100, 150, 200, 250, 300, 350, 400], "Ni in a cycle": [0, 0, 0, 0.0057, 0.013, 0, 0], "Si in a cycle": [0, 0, 0, 0.0072, 0.015, 0.021, 0.052], "Ni from the precursor alone, with no sink for its carbon": [0, 0, 0, 0, 0, 0, 0], "Ni from the precursor alone, if its residues can form solids, and its carbon graphite, with no barrier": [0, 0, 0, 0, 0, 0, 0], "still_changing_in_the_last_cycle": "325 and 425 °C", "C left in broken ligands by its first dose": [0, 0, 0, 0, 0, 0, 0], "at_400_°C_where_the_cycles_give_no_growth": {"left_on_each_nm2": {"Si*": 2.6, "C*": 0.091, "C2*": 0.076, "Ni*": 0.062}, "most_limiting_step": "Ni(acac)2* → Ni(acac)* + acac*, in the dose and purge of Ni(acac)2. Its barrier on the bare face is 0.22 eV. Made ten times faster both ways, it raises the growth a few cycles later from 0.00053 to 0.00095, the most of 22 tried that pile up no residue. Over the last 20 of 200 more cycles the mean growth is 0.00041 with that haste, and 5.5e-05 without."}}, "rev-vdW-DF2, if every adsorbate crowds every other": {"50 to 150 °C": "no growth of NiSi, with solid SiO2 favoured", "175 to 300 °C": "no growth of NiSi, with solid C favoured", "325 to 475 °C": "no growth of NiSi, with solid SiO2 favoured", "500 °C": "no growth of NiSi, with solid SiC favoured", "525 °C": "no growth of NiSi", "550 to 650 °C": "no growth of NiSi; the precursor by itself deposits more if its residues can form Ni3C (which is unstable to its elements at 300 °C, and so stands for an impure film)"}}, "one_simulated_cycle": {"about": "Cycle 100 of rev-vdW-DF2's simulation at 400 °C, on each nm². Only the largest amounts are given.", "doses": [{"dose": "Ni(acac)2", "gases_given_off_less_taken_up": {}, "left_after_its_purge": {"Si*": 13, "CHCCH*": 3.4, "CH2CCC*": 1.4, "O*": 0.086, "C2*": 0.085}, "change_in_solids": {}}, {"dose": "SiH3CH3", "gases_given_off_less_taken_up": {"H2(g)": 0.0072}, "left_after_its_purge": {"Si*": 13, "CHCCH*": 3.4, "CH2CCC*": 1.4, "C2*": 0.086, "O*": 0.083}, "change_in_solids": {}}]}, "simulated_window_up_to_400_°C": {"rev-vdW-DF2": "none", "r²SCAN+rVV10": "none", "optB88-vdW": "none", "RPBE": "none", "agreement": "No functional has one.", "rev-vdW-DF2, if every adsorbate crowds every other": "none"}}